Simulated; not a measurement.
{"formula": "C15H9F3O2", "space_group": "P2_1", "property": "orbital make-up of the electronic states", "method": {"name": "r²SCAN+rVV10, with Löwdin's projections of the states", "program": "our DFT code", "known_error": "In our tests on 61 crystals, our DFT code and VASP agreed within 0.05 eV on a centre and 1 point on a share nine times in ten, but another choice of orbitals often changes a share by 10 to 60% of itself, and typically moves a centre by 0.1 eV, or by 0.3 for an early metal's d and 0.7 for a metal's p."}, "notes": ["Our DFT code projects the states on free atoms' orbitals, made orthogonal by Löwdin's method, and our own script averages over energy, so counts and shares are approximate.", "A shell's centre is the mean energy of the middle 80% of its filled states, over all its element's atoms, and its marks are the means around their 10% and 90% points. Its count includes its share of the bonds, so a formally empty shell has one too.", "What a shell has below the lowest energy that is counted, as in the 2s bands of N, O and F, is left out, so its count can be short.", "Energies are from the valence-band top, and states are counted down to −12 eV. A shell may have gaps between its marks, so its centre is a mean and needn't be a level. Weight in a distant band can pull a mark far out, and the centre too.", "The shares of the highest filled and the lowest empty state are means over any states that are degenerate with them. Those within 0.3 eV can differ, since a flatter band nearby can outweigh that state.", "The rest of the states lies in shells that aren't named, such as most elements' outer s, or in no orbital, as between the atoms.", "The remaining notes are on the crystal's structure and ground state.", "In a crystal of molecules, the gap in r²SCAN+rVV10 was typically 35 to 45% narrower than by G₀W₀ in our tests."], "structure": {"cell": {"a": 4.192, "b": 11.38, "c": 12.342, "beta": 93.86}, "sites": [["C", "2a", 0.0229, 0, 0.3449], ["C", "2a", 0.0172, 0.2385, 0.3993], ["C", "2a", 0.1607, 0.5809, 0.715], ["C", "2a", 0.1691, 0.6996, 0.6901], ["C", "2a", 0.1912, 0.104, 0.9997], ["C", "2a", 0.2075, 0.0402, 0.4348], ["C", "2a", 0.2068, 0.1594, 0.4626], ["C", "2a", 0.2548, 0.0546, 0.9011], ["C", "2a", 0.2563, 0.2226, 0.0152], ["C", "2a", 0.3853, 0.1222, 0.8201], ["C", "2a", 0.3806, 0.2927, 0.9366], ["C", "2a", 0.3874, 0.6237, 0.3716], ["C", "2a", 0.4085, 0.2073, 0.5537], ["C", "2a", 0.4189, 0.065, 0.7142], ["C", "2a", 0.4474, 0.2417, 0.8386], ["H", "2a", -0.0208, 0.408, 0.6773], ["H", "2a", 0.0174, 0.3306, 0.421], ["H", "2a", 0.0909, 0.0536, 0.0636], ["H", "2a", 0.2001, 0.963, 0.8843], ["H", "2a", 0.2821, 0.5536, 0.418], ["H", "2a", 0.3181, 0.7594, 0.7393], ["H", "2a", 0.3526, 0.9773, 0.4816], ["H", "2a", 0.4206, 0.3854, 0.9521], ["H", "2a", 0.4618, 0.7962, 0.2242], ["O", "2a", 0.2896, 0.9718, 0.6899], ["O", "2a", 0.4288, 0.3119, 0.5733], ["F", "2a", 0.1386, 0.6899, 0.3239], ["F", "2a", 0.1925, 0.2722, 0.1102], ["F", "2a", 0.3409, 0.5426, 0.8027]], "relaxed_in": "r²SCAN+rVV10", "starting_structure": "a measured one from the Crystallography Open Database"}, "values": {"filled_shells": {"C 2p": {"electrons_per_atom": 2.7, "centre_eV": -4.57, "lower_mark_eV": -9.2, "upper_mark_eV": -0.5}, "H 1s": {"electrons_per_atom": 0.7, "centre_eV": -5.35, "lower_mark_eV": -9.3, "upper_mark_eV": -2.5}, "O 2p": {"electrons_per_atom": 4.6, "centre_eV": -2.99, "lower_mark_eV": -6.3, "upper_mark_eV": -0.1}, "F 2p": {"electrons_per_atom": 5.3, "centre_eV": -5.32, "lower_mark_eV": -8.5, "upper_mark_eV": -2.7}}, "shares_within_0.3_eV_of_the_valence_band_top_percent": {"C 2p": 53, "O 2p": 38, "F 2p": 6, "the rest": 2}, "shares_within_0.3_eV_of_the_conduction_band_bottom_percent": {"C 2p": 67, "O 2p": 24, "F 2p": 3, "H 1s": 2, "the rest": 4}, "shares_of_the_highest_filled_state_percent": {"C 2p": 65, "O 2p": 24, "F 2p": 8, "the rest": 2}, "shares_of_the_lowest_empty_state_percent": {"C 2p": 68, "O 2p": 24, "F 2p": 3, "H 1s": 1, "the rest": 4}}, "ground_state": {"method": "r²SCAN+rVV10", "program": "our DFT code", "energy_above_hull_meV_per_atom": 294, "magnetic_order": "none"}, "run_times": {"this_property": ["Our DFT code, r²SCAN+rVV10 single point with density of states (58 atoms, 54 k-points, 325-point k-mesh for the density of states): 7.8 min on 16 vCPUs (Intel Xeon)."]}}